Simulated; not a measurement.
{"formula": "ZrNb2Mo2", "space_group": "Cmcm", "property": "Bader charges", "method": {"name": "r²SCAN, with Bader's analysis of the density", "program": "our DFT code", "known_error": "In our tests on over 100 crystals, our DFT code's and VASP's mean charges of an element differed by 0.01 e in the median, and by about 0.3 e at most, in perchlorates, where our DFT code's match a calculation with all the electrons."}, "notes": ["Sites are numbered by element in the order of the structure's list, and are given only where an element's atoms differ by 0.05 e or more.", "A Bader charge is not an oxidation state: in a salt it's usually smaller, and in an alloy it also counts how the atoms share the space.", "Our own script averages the atoms' charges, and gives any maximum of the density on a bond between two like atoms of a non-metal or metalloid to those atoms.", "Electrons between the atoms, as in an electride, count as an atom's unless the density has a maximum there."], "values": {"mean_charges_e": {"Zr": 1.08, "Nb": 0.27, "Mo": -0.81}, "charges_of_unlike_sites_e": {"Nb1": 0.02, "Nb2": 0.53, "Mo1": -0.91, "Mo2": -0.71}, "mean_basin_volumes_Å3": {"Zr": 14.7, "Nb": 17.0, "Mo": 20.0}}, "structure": {"cell": {"a": 3.281, "b": 22.806, "c": 4.745}, "sites": [["Zr", "4c", 0, 0.1465, 0.25], ["Nb", "4c", 0, 0.757, 0.25], ["Nb", "4c", 0, 0.9517, 0.25], ["Mo", "4c", 0, 0.3507, 0.25], ["Mo", "4c", 0, 0.5455, 0.25]], "relaxed_in": "r²SCAN", "starting_structure": "a calculated one from the Alexandria database"}, "ground_state": {"method": "r²SCAN", "program": "our DFT code", "energy_above_hull_meV_per_atom": 86, "magnetic_order": "none"}, "run_times": {"this_property": ["Our DFT code, r²SCAN single point with Bader charges (10 atoms, 540 k-points): 48 s on 4 vCPUs (AMD EPYC)."]}}